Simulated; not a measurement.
{"formula": "Ti2TaB4", "space_group": "Immm", "property": "optical response and colour of a metal", "method": {"name": "r²SCAN", "program": "dft", "known_error": "In our tests on 21 metals, its reflectance near 633 nm missed the measured one by 4 percentage points in the median, but by 19 to 28 in copper, TiN and AuAl₂, and in an earlier test by 38 in VN."}, "notes": ["The spectrum is that of independent particles, without local fields or spin–orbit coupling. The free electrons' damping isn't calculated, but taken as 0.1 eV. The transitions between bands are smeared by 0.1 eV, and their lifetimes, which would smooth peaks and dips, are left out.", "A reflectance is a flat surface's at normal incidence, and the colour is that of its mirror reflection in daylight. They and ε are means over polarisations. The film is free-standing and has that mean ε, and the sunlight is AM1.5G. The sphere is far smaller than the wavelength, and a value for a range is a mean over photon energy.", "The lowest plasmon is taken as the first energy at which ε₁ rises through zero with an ε₂ under 2, or under 5 if that zero is sharp. The strongest peak of energy loss can lie far higher. Over 8 eV ε₁ often grazes zero, so the plasmon can be many eV wide, and another zero could have counted. Its energy hasn't been tested against measurement."], "values": {"unscreened_plasma_energy_of_free_electrons_eV": 4.16, "least_unscreened_plasma_energy_over_polarisations_eV": 3.68, "polarisation_of_plasmon_and_onset": "along a", "lowest_plasmon_eV": 22.32, "interband_onset_eV": null, "reflectance_percent": {"450 nm": 48, "550 nm": 50, "633 nm": 53, "650 nm": 54}, "permittivity_at_633_nm": {"ε1": 3.3, "ε2": 22}, "interband_ε2": {"0.5 eV": 26, "0.75 eV": 29, "1 eV": 29, "1.25 eV": 28, "1.5 eV": 26, "2 eV": 21, "3 eV": 16, "5 eV": 9.3}, "colour_CIELAB": {"L*": 76, "a*": 2, "b*": 2, "C*": 3}, "sunlight_absorbed_by_an_opaque_piece_percent": 46, "daylight_through_a_10_nm_film_percent": 23, "width_of_hyperbolic_range_eV": 0.0, "absorption_of_a_small_sphere_in_water_um2_per_um3": {"400 to 700 nm": 13, "700 to 1350 nm": 4.7}, "mean_interband_ε2_from_800_to_2500_nm": 28}, "structure": {"cell": {"a": 3.055, "b": 3.275, "c": 13.801}, "sites": [["Ti", "4i", 0, 0, 0.1864], ["Ta", "2b", 0, 0.5, 0.5], ["B", "4i", 0, 0, 0.3661], ["B", "4j", 0.5, 0, 0.4336]], "relaxed_in": "r²SCAN", "starting_structure": "a calculated one from the Open Quantum Materials Database"}, "ground_state": {"method": "r²SCAN", "program": "dft", "energy_above_hull_meV_per_atom": 50, "magnetic_order": "none"}, "notes_on_the_results": {"notes": ["The free electrons' plasma energy is 4.16 eV (4.9 along a, 3.8 along b and 3.7 along c). The plasmon is given for light polarised along a, where the crystal conducts best. That polarisation's ε₁ first rises through zero at 1.15 eV, but with an ε₂ of 25 that is too damped to count as a plasmon. The lowest zero that is sharp, or has little loss, is the plasmon at 22.32 eV.", "For light polarised along a, the ε₂ of the transitions between bands is already over 1 at 0.3 eV, the lowest energy that is looked at, so no onset is given. A clear window, in which it stays under 1 just above the plasmon, is looked for only where the plasmon lies under 5 eV.", "At 633 nm, depending on the polarisation, it reflects 55% along a, 51% along b and 53% along c, a contrast of 4 points.", "The absorption of a small sphere of it in water has no strong, clear peak between 0.5 and 5 eV, but rises to 51 μm² per μm³ by 5 eV. The sphere's plasmon needs ε₁ near −3.5 and a small ε₂.", "From 4.13 eV to 5.39 eV, ε₁ is negative for one polarisation and positive for another, and that is the widest of several such stretches. But to count as hyperbolic it has to be larger in size than ε₂ in both, and no such range is 0.05 eV wide. Within that stretch it comes nearest at 4.68 eV, where ε is −2.3 + 9.6i along a, −0.32 + 11i along b and 1.8 + 9.9i along c."]}, "run_times": {"this_property": ["r²SCAN single point with independent-particle optics (7 atoms, 1,125 k-points, 65 bands, k·p interpolation between the k-points): 54 s on 4 vCPUs (AMD EPYC)."]}}